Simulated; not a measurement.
{"formula": "Sr2Au12Zn5", "space_group": "R-3m", "property": "optical response and colour of a metal", "method": {"name": "r²SCAN", "program": "dft", "known_error": "In our tests on 21 metals, its reflectance near 633 nm missed the measured one by 4 percentage points in the median, but by 19 to 28 in copper, TiN and AuAl₂, and in an earlier test by 38 in VN."}, "notes": ["The spectrum is that of independent particles, without local fields or spin–orbit coupling. The free electrons' damping isn't calculated, but taken as 0.1 eV. The transitions between bands are smeared by 0.1 eV, and their lifetimes, which would smooth peaks and dips, are left out.", "A reflectance is a flat surface's at normal incidence, and the colour is that of its mirror reflection in daylight. They and ε are means over polarisations. The film is free-standing and has that mean ε, and the sunlight is AM1.5G. The sphere is far smaller than the wavelength, and a value for a range is a mean over photon energy.", "r²SCAN puts the filled d bands of Au too high, so any transitions from them begin too low, in a true metal by some tenths of an eV.", "The lowest plasmon is taken as the first energy at which ε₁ rises through zero with an ε₂ under 2, or under 5 if that zero is sharp."], "values": {"unscreened_plasma_energy_of_free_electrons_eV": 5.16, "least_unscreened_plasma_energy_over_polarisations_eV": 4.82, "polarisation_of_plasmon_and_onset": "along c", "lowest_plasmon_eV": null, "interband_onset_eV": null, "reflectance_percent": {"450 nm": 63, "550 nm": 77, "633 nm": 80, "650 nm": 81}, "permittivity_at_633_nm": {"ε1": -17, "ε2": 9.9}, "interband_ε2": {"0.5 eV": 113, "0.75 eV": 75, "1 eV": 43, "1.25 eV": 32, "1.5 eV": 20, "2 eV": 9.1, "3 eV": 5.1, "5 eV": 5.1}, "plasmonic_quality_−ε1/ε2_at_633_nm": 1.7, "colour_CIELAB": {"L*": 90, "a*": -2, "b*": 11, "C*": 11}, "sunlight_absorbed_by_an_opaque_piece_percent": 22, "daylight_through_a_10_nm_film_percent": 38, "width_of_hyperbolic_range_eV": 0.0, "absorption_of_a_small_sphere_in_water_um2_per_um3": {"400 to 700 nm": 29, "700 to 1350 nm": 2.3}, "mean_interband_ε2_from_800_to_2500_nm": 52}, "structure": {"cell": {"a": 9.444, "c": 13.942}, "sites": [["Sr", "6c", 0, 0, 0.352], ["Au", "18f", 0.3022, 0, 0], ["Au", "18h", 0.1543, 0.8457, 0.1811], ["Zn", "6c", 0, 0, 0.0958], ["Zn", "9d", 0.5, 0, 0.5]], "relaxed_in": "r²SCAN", "starting_structure": "a calculated one from the Alexandria database"}, "ground_state": {"method": "r²SCAN", "program": "dft", "energy_above_hull_meV_per_atom": 33, "magnetic_order": "none"}, "notes_on_the_results": {"notes": ["The free electrons' plasma energy is 5.16 eV (4.8 across c and 5.8 along c). The plasmon is given for light polarised along c, where the crystal conducts best. That polarisation's ε₁ first rises through zero at 7.28 eV, but with an ε₂ of 2.7 that is too damped to count as a plasmon. With such a loss a zero counts only if its width is under a fifth of its energy, and this one's width is 4.64 eV. That polarisation has no plasmon up to 22 eV.", "For light polarised along c, the ε₂ of the transitions between bands is already over 1 at 0.3 eV, the lowest energy that is looked at, so no onset is given.", "At 633 nm, depending on the polarisation, it reflects 78% across c and 85% along c, a contrast of 7 points.", "The absorption of a small sphere of it in water has no strong, clear peak between 0.5 and 5 eV, but rises to 84 μm² per μm³ by 5 eV. The sphere's plasmon needs ε₁ near −3.5 and a small ε₂.", "From 6.86 eV to 7.27 eV, ε₁ is negative for one polarisation and positive for another. But to count as hyperbolic it has to be larger in size than ε₂ in both, and no such range is 0.05 eV wide. Within that stretch it comes nearest at 7.02 eV, where ε is 0.14 + 3.1i across c and −0.13 + 2.9i along c."]}, "run_times": {"this_property": ["r²SCAN single point with independent-particle optics (19 atoms, 175 k-points, 270 bands, k·p interpolation between the k-points): 8.0 min on 4 vCPUs (Intel Xeon)."]}}